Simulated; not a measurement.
{"formula": "AlWO4", "space_group": "Cmmm", "property": "shifts of the vibrations at Γ with pressure", "method": {"name": "harmonic modes at Γ, from force constants by displacements in r²SCAN+U, in cells with 2% less and more volume, with the shape and atoms relaxed, in the same magnetic order", "program": "The DFT code, with our own scripts for the modes and their slopes", "known_error": "We haven't tested a magnet's slopes against measurement, but in 14 insulators without moments, half of 62 measured slopes, all under 10 cm⁻¹ per GPa, were met within 0.4."}, "notes": ["A Grüneisen parameter is −d ln ν/d ln V, and a slope is that times the frequency over the bulk modulus, both at zero pressure and 0 K.", "In our tests, two codes' Grüneisen parameters differed by up to 0.15 for lines above 170 cm⁻¹, and mostly by up to 0.4 for those from 90 to 150, and none under 90 was compared. For a line near 90 cm⁻¹ that pressure softens fast, they were −5.9 and −4.4.", "Polar modes are taken at their transverse frequencies.", "The magnetic order lowers the symmetry, and so splits some lines. Their means are given.", "The values leave out spin–orbit coupling.", "The remaining notes are on the crystal's structure and ground state.", "A measured crystal that otherwise matches it is reported with a distortion to a lower symmetry, which the calculated one lacks.", "The gap in r²SCAN+U may be too narrow, but a U on Mo or W can also open a gap in a crystal that is really a metal.", "The magnetic orders were compared without spin–orbit coupling, which is strong on W, and can change which is lowest.", "r²SCAN+U can choose the wrong magnetic order, or give one to a crystal that really has none.", "A U can give moments to a compound with one d electron that really has none, as it does the metal SrVO₃, and VO₂, whose ions really pair."], "caution": "The crystal's structure or ground state is in some doubt; see the notes after the results.", "structure": {"cell": {"a": 6.304, "b": 6.469, "c": 2.96}, "sites": [["Al", "2a", 0, 0, 0], ["W", "2c", 0.5, 0, 0.5], ["O", "4h", 0.1973, 0, 0.5], ["O", "4i", 0, 0.2906, 0]], "relaxed_in": "r²SCAN+U (U = 3 eV on W)", "starting_structure": "a calculated one from the Materials Project"}, "values": {"highest_mode_slope_cm-1_per_GPa": 4.9, "highest_mode_gruneisen_parameter": 1.38, "least_gruneisen_parameter_of_modes_from_50_cm-1": -3.88, "modes": [{"frequency_cm-1": 170, "symmetry": "B1u", "allowed_in": "infrared", "gruneisen_parameter": 0.23, "slope_cm-1_per_GPa": 0.2, "kinetic_energy_and_motion": "O 37%, Al 34%, W 29%"}, {"frequency_cm-1": 171, "symmetry": "B1g", "allowed_in": "Raman", "gruneisen_parameter": -3.88, "slope_cm-1_per_GPa": -2.7, "kinetic_energy_and_motion": "O 100%"}, {"frequency_cm-1": 229, "symmetry": "B3u", "allowed_in": "infrared", "gruneisen_parameter": 1.27, "slope_cm-1_per_GPa": 1.2, "kinetic_energy_and_motion": "O 77%"}, {"frequency_cm-1": 333, "symmetry": "B2u", "allowed_in": "infrared", "gruneisen_parameter": 0.37, "slope_cm-1_per_GPa": 0.5, "kinetic_energy_and_motion": "O 71%, W 24%"}, {"frequency_cm-1": 397, "symmetry": "B1u", "allowed_in": "infrared", "gruneisen_parameter": 3.11, "slope_cm-1_per_GPa": 5.0, "kinetic_energy_and_motion": "Al 55%, O 44%; stretches Al–O"}, {"frequency_cm-1": 398, "symmetry": "B2g", "allowed_in": "Raman", "gruneisen_parameter": 1.84, "slope_cm-1_per_GPa": 3.0, "kinetic_energy_and_motion": "O 100%; stretches Al–O"}, {"frequency_cm-1": 429, "symmetry": "B3u", "allowed_in": "infrared", "gruneisen_parameter": 1.46, "slope_cm-1_per_GPa": 2.5, "kinetic_energy_and_motion": "Al 78%; stretches Al–O"}, {"frequency_cm-1": 457, "symmetry": "B2u", "allowed_in": "infrared", "gruneisen_parameter": 2.22, "slope_cm-1_per_GPa": 4.1, "kinetic_energy_and_motion": "Al 84%; stretches Al–O"}, {"frequency_cm-1": 477, "symmetry": "B1g", "allowed_in": "Raman", "gruneisen_parameter": 0.6, "slope_cm-1_per_GPa": 1.2, "kinetic_energy_and_motion": "O 100%"}, {"frequency_cm-1": 571, "symmetry": "B1u", "allowed_in": "infrared", "gruneisen_parameter": 1.31, "slope_cm-1_per_GPa": 3.0, "kinetic_energy_and_motion": "O 96%; stretches W–O"}, {"frequency_cm-1": 576, "symmetry": "B3g", "allowed_in": "Raman", "gruneisen_parameter": 1.03, "slope_cm-1_per_GPa": 2.4, "kinetic_energy_and_motion": "O 100%; stretches W–O"}, {"frequency_cm-1": 578, "symmetry": "B3u", "allowed_in": "infrared", "gruneisen_parameter": 1.82, "slope_cm-1_per_GPa": 4.2, "kinetic_energy_and_motion": "O 92%; stretches W–O"}, {"frequency_cm-1": 629, "symmetry": "Ag", "allowed_in": "Raman", "gruneisen_parameter": 2.1, "slope_cm-1_per_GPa": 5.3, "kinetic_energy_and_motion": "O 100%; stretches W–O and Al–O"}, {"frequency_cm-1": 702, "symmetry": "B2u", "allowed_in": "infrared", "gruneisen_parameter": 2.09, "slope_cm-1_per_GPa": 5.9, "kinetic_energy_and_motion": "O 93%; stretches W–O and Al–O"}, {"frequency_cm-1": 876, "symmetry": "Ag", "allowed_in": "Raman", "gruneisen_parameter": 1.38, "slope_cm-1_per_GPa": 4.9, "kinetic_energy_and_motion": "O 100%; stretches W–O and Al–O"}], "bulk_modulus_GPa": 248, "percent_change_of_axes_for_1_percent_of_volume": {"a": 0.29, "b": 0.29, "c": 0.42}}, "ground_state": {"method": "r²SCAN+U", "program": "dft", "energy_above_hull_meV_per_atom": 7, "magnetic_order": "antiferromagnetic"}, "notes_on_the_results": {"notes": ["A separate calculation of its harmonic spectrum, by frozen waves, found no imaginary mode at its own wavevectors.", "The remaining notes are on the crystal's structure and ground state.", "The crystal lies 7 meV per atom above another structure of this formula, a measured one (COD 1544388) in space group C2/m.", "A U works against bonds between atoms of Mo or W, and favours moments in their place. In this crystal, atoms of Mo or W have moments, and their polyhedra share edges or faces. Not all such neighbours really bond. But if these do, their moments, their couplings and the gap may be false, and a form with shorter bonds may be more stable. An oxide may also seem much more stable than it is: of 36 with such moments, the U lowered the energy above the hull in 28, and by over 100 meV per atom in 11."]}, "run_times": {"this_property": ["r²SCAN+U relaxation in a fixed cell, 7 runs (12 atoms, 320 k-points, spin-polarised): from 12 s (1 step) to 26 s (4 steps) on 16 vCPUs (AMD EPYC), summing to 1.9 min.", "r²SCAN+U finite-difference Γ-point phonons with their ground state, 3 runs (12 atoms, 120 k-points, spin-polarised): 4.2 to 4.5 min each on 16 vCPUs (AMD EPYC), summing to 13 min.", "Together these used 4.0 vCPU-hours."]}}